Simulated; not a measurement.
{"formula": "GdS", "space_group": "Fm-3m", "property": "optical response and colour of a metal", "method": {"name": "r²SCAN", "program": "dft", "known_error": "In our tests on 21 metals, its reflectance near 633 nm missed the measured one by 4 percentage points in the median, but by 19 to 28 in copper, TiN and AuAl₂, and in an earlier test by 38 in VN."}, "notes": ["The spectrum is that of independent particles, without local fields or spin–orbit coupling. The free electrons' damping isn't calculated, but taken as 0.1 eV. The transitions between bands are smeared by 0.1 eV, and their lifetimes, which would smooth peaks and dips, are left out.", "A reflectance is a flat surface's at normal incidence, and the colour is that of its mirror reflection in daylight. They and ε are means over polarisations. The film is free-standing and has that mean ε, and the sunlight is AM1.5G. The sphere is far smaller than the wavelength, and a value for a range is a mean over photon energy.", "The lowest plasmon is taken as the first energy at which ε₁ rises through zero with an ε₂ under 2, or under 5 if that zero is sharp. The strongest peak of energy loss can lie far higher.", "The remaining notes are on the crystal's structure and ground state.", "r²SCAN can choose the wrong magnetic order in a metal."], "caution": "Some of these results are doubtful; see the notes after them.", "values": {"unscreened_plasma_energy_of_free_electrons_eV": 5.0, "polarisation_of_plasmon_and_onset": "in the direction in which the crystal conducts best", "lowest_plasmon_eV": 3.03, "interband_onset_eV": null, "width_of_clear_window_above_plasmon_eV": 0.68, "reflectance_percent": {"450 nm": 50, "550 nm": 73, "633 nm": 76, "650 nm": 76}, "permittivity_at_633_nm": {"ε1": -9.6, "ε2": 5.3}, "interband_ε2": {"0.5 eV": 16, "0.75 eV": 18, "1 eV": 31, "1.25 eV": 15, "1.5 eV": 15, "2 eV": 4.6, "3 eV": 1.1, "5 eV": 3.9}, "plasmonic_quality_−ε1/ε2_at_633_nm": 1.8, "colour_CIELAB": {"L*": 88, "a*": -5, "b*": 20, "C*": 21}, "sunlight_absorbed_by_an_opaque_piece_percent": 31, "daylight_through_a_10_nm_film_percent": 64, "width_of_hyperbolic_range_eV": null, "absorption_of_a_small_sphere_in_water_um2_per_um3": {"400 to 700 nm": 58, "700 to 1350 nm": 5.8}, "mean_interband_ε2_from_800_to_2500_nm": 19}, "structure": {"cell": {"a": 5.59}, "sites": [["Gd", "4a", 0, 0, 0], ["S", "4b", 0.5, 0.5, 0.5]], "relaxed_in": "r²SCAN", "starting_structure": "a calculated one from the Materials Project"}, "ground_state": {"method": "r²SCAN", "program": "dft", "energy_above_hull_meV_per_atom": 0, "magnetic_order": "antiferromagnetic"}, "notes_on_the_results": {"notes": ["The free electrons' plasma energy is 5.00 eV (5.6 at 35° from a, 5.6 at 45° from b and 3.5 at 55° from c). The plasmon is given for light polarised in the direction in which the crystal conducts best. With the transitions between bands, the lowest plasmon lies at 3.03 eV, where that polarisation's ε₁ rises through zero and ε₂, with the free electrons' part, is 1.0.", "Up to 8 eV, the mean ε₂ of the transitions between bands has a local peak of 32 at 1.0 eV. For light polarised in the direction in which the crystal conducts best, the ε₂ of the transitions between bands is already over 1 at 0.3 eV, the lowest energy that is looked at, so no onset is given. But it falls under 1 higher up. Counting only energies below 5 eV, it stays there longest from 2.95 eV, and that stretch ends at 3.71 eV. It stays under 1 from the plasmon up to 3.71 eV, which is a clear window of 0.68 eV.", "Between 0.5 and 5 eV, a small sphere of it in water absorbs with its most prominent peak at 2.53 eV, where its cross-section for each volume is 129 μm² per μm³ and ε is −2.9 + 1.8i for the polarisation that absorbs most. The sphere's plasmon needs ε₁ near −3.5 and a small ε₂.", "From 0.65 eV to 0.70 eV the crystal is hyperbolic: ε₁ is negative for one polarisation and positive for another, and in both larger in size than ε₂. The loss matters least at 0.68 eV, where ε is −67 + 18i at 37° from a and 28 + 26i at 55° from c. Its lower end is set by the positive ε₁, and just beyond it ε is 21 + 21i at 55° from c. Its upper end is set by the positive ε₁, and just beyond it ε is 32 + 32i at 55° from c.", "These are the figures of the magnetic order that is given, and can change much with that order. The plasma energy and colour can be far off if the moments are false. Its magnetic order, with its orbitals, has less symmetry than the structure, and so adds to any difference between polarisations. Domains, or warmth, would average that part out. r²SCAN misplaces the f levels of Gd, so the transitions from or to them are unreliable.", "The order of its spins splits polarisations that the structure makes alike, so its contrast between polarisations and any hyperbolic range may owe something to that order, and aren't given as values.", "The remaining notes are on the crystal's structure and ground state.", "In its magnetic order, a distortion strains the crystal by up to 0.2%, which is averaged out in the structure that is given."]}, "run_times": {"this_property": ["r²SCAN single point with independent-particle optics (4 atoms, 2,916 k-points, 50 empty bands, spin-polarised): 17 min on 16 vCPUs (AMD EPYC)."]}}